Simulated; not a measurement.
{"material": "amorphous Si₈₅C₁₅ at 2.364 g/cm³", "nominal_atomic_percent": {"C": 15.0, "Si": 85.0}, "how_its_cells_were_made": "Learned potentials (NEPs) cooled 6 melts of about 100 atoms (starting temperature 2800 to 3100 K) at 6.3 to 98 K/ps, at the stated density. Of several coolings of each, the amorphous one of lowest energy was annealed by the learned potential PET-MAD. The amorphous ones were 6 from the NEP fitted to PBEsol. VASP, in r²SCAN+rVV10 without spin, then relaxed each glass's atoms at 0 K. Springs hindered gas molecules from forming while it was hot. The density is an input. So fast a quench leaves far more dangling bonds than a real film has, and the composition may really crystallise or unmix.", "cells": 6, "density": {"method": "It's an input.", "g_per_cm3": 2.36}, "pressure": {"method": "The static pressure at that density, in r²SCAN+rVV10 by our DFT code.", "known_error": "It was within 1.5 GPa of VASP's in 19 films. It depends on the quench, and isn't a prediction of a deposited film's stress.", "gpa": -2.8}, "thermal_conductivity": {"method": "Calculated by the harmonic theory of Allen and Feldman, in r²SCAN+rVV10 without spin, by our plane-wave PAW DFT code. That relaxed each cell's atoms again at its volume, to 0.003 eV/Å, and found its force constants by perturbation theory, at 500 eV and the k-point (¼, ¼, ¼). They were interpolated to 4×4×4 wavevectors, with the long-ranged forces of the Born charges. Those forces are left out in cells 1, 2, 3, 5 and 6, where the filled and empty levels at that k-point, which may be a defect's, lie within 0.5 eV, and the levels there are smeared by 0.05 eV. A mode's diffusivity sums its couplings to the others by the heat flux, and we gave that sum's delta function a Gaussian's standard deviation of 1.2 meV, which is four spacings of the lower half of the modes. The modes have Bose–Einstein statistics, and the structure is frozen at every temperature. Anharmonicity, the long free paths of sound waves, any electrons' heat and a film's interfaces are left out.", "known_error": "It failed its check, and can read far too low. For 17 films of silicon nitride, silicon and carbon at room temperature, it gave a median 0.7 of the measured value, and 0.4 to 1.0 for eight in ten. It told them apart no better than one constant does. Hydrogenated silicon came out at a third of the measured value, and a bulk diamond-like carbon at under a tenth. Three carbon films read 0.8 to 1.5 at room temperature, and 0.4 to 0.9 at 100 K.", "numerical_tests": "In tests on ten networks' cells, more k-points moved the value at 300 K by 1% or less, and the Born charges' forces by up to 3%. Twice the atoms raised silicon's by 11%. VASP's force constants, with our own sum, agreed within about 1% in one cell.", "cautions": ["Some of these results are doubtful; see the notes after them."], "at_300_k_w_per_m_k": 0.706, "its_standard_error_over_the_cells": 0.02, "by_cell_at_300_k_w_per_m_k": {"1": 0.735, "2": 0.661, "3": 0.746, "4": 0.72, "5": 0.73, "6": 0.644}, "thermal_diffusivity_at_300_k_mm2_per_s": 0.405, "by_temperature_w_per_m_k": {"100 K": 0.398, "150 K": 0.54, "200 K": 0.624, "250 K": 0.674, "300 K": 0.706, "400 K": 0.741, "500 K": 0.759, "600 K": 0.769}, "notes_on_the_results": {"cautions": ["In cells 1 and 3, halving or doubling the Gaussian changes the value at 300 K by 10 to 11%.", "In every cell, halving or doubling the Gaussian changes the value at 100 K by 11 to 19%."]}}, "minimum_thermal_conductivity": {"method": "Cahill and Pohl's formula, for comparison, with the speeds of sound from Voigt's averages of VASP's r²SCAN+rVV10 elastic constants. For those a learned potential proposed how the ions follow a strain.", "known_error": "For 17 films, the value at 300 K was a median 0.75 of the measured one, and 0.55 to 1.5 for eight in ten. It told them apart no better than one constant does.", "longitudinal_and_transverse_speeds_km_per_s": [7.89, 4.75], "at_300_k_w_per_m_k": 1.1, "at_high_temperature_w_per_m_k": 1.4}, "thermodynamics": {"method": "Our harmonic sums over the same r²SCAN+rVV10 modes of our DFT code, at constant volume.", "known_error": "They weren't checked against measurements. They leave out anharmonicity, expansion, the glass transition and the configurational entropy.", "heat_capacity_j_per_g_k": {"100 K": 0.27, "150 K": 0.443, "200 K": 0.575, "250 K": 0.67, "300 K": 0.738, "400 K": 0.822, "500 K": 0.87, "600 K": 0.898}, "vibrational_entropy_at_300_k_j_per_k_and_mole_of_atoms": 18.0, "zero_point_energy_mev_per_atom": 68.6}, "vibrations": {"method": "Our sums over the same harmonic r²SCAN+rVV10 modes and Allen–Feldman diffusivities of our DFT code, with the cells pooled. A participation ratio is 1 where all atoms share a mode's energy equally.", "known_error": "They weren't checked against measurements. In four cells of various glasses, VASP's wavenumbers agreed within about 5 cm⁻¹ (root mean square). So small a cell describes the lowest band poorly, and overstates a localised mode's participation ratio.", "columns": ["per cent of the modes", "their mean diffusivity in mm²/s", "per cent of the conductivity at 300 K", "their mean participation ratio at Γ", "per cent of the infrared intensity at Γ, by the Born charges of cell 4"], "by_wavenumber_per_cm": {"0 to 50": [0.3, 4.383, 4.3, 0.03, 0.0], "50 to 100": [2.7, 1.488, 13.0, 0.31, 0.4], "100 to 150": [9.1, 0.626, 18.0, 0.44, 0.7], "150 to 200": [12.3, 0.501, 18.9, 0.48, 1.0], "200 to 250": [8.1, 0.51, 12.2, 0.47, 1.1], "250 to 300": [7.5, 0.492, 10.3, 0.46, 1.6], "300 to 350": [8.6, 0.392, 9.0, 0.44, 1.5], "350 to 400": [9.5, 0.275, 6.5, 0.4, 3.2], "400 to 450": [11.1, 0.178, 4.6, 0.37, 2.8], "450 to 500": [10.7, 0.107, 2.5, 0.29, 2.9], "500 to 550": [4.8, 0.042, 0.4, 0.14, 2.5], "550 to 600": [2.1, 0.011, 0.0, 0.04, 8.3], "600 to 650": [2.1, 0.016, 0.1, 0.05, 4.6], "650 to 700": [3.4, 0.02, 0.1, 0.06, 22.5], "700 to 750": [2.8, 0.02, 0.1, 0.06, 19.2], "750 to 800": [2.7, 0.018, 0.1, 0.05, 16.2], "800 to 850": [1.6, 0.011, 0.0, 0.04, 5.9], "850 to 900": [0.5, 0.006, 0.0, 0.02, 5.8], "900 to 950": [0.1, 0.0, 0.0, 0.02, 0.0], "950 to 1000": [0.1, 0.0, 0.0, 0.01, 0.0]}}, "run_times": ["r²SCAN+rVV10 relaxation, perturbation theory and Allen–Feldman sums in our DFT code, 5 runs (100 atoms): 634 to 734 s each on 16 vCPUs (AMD EPYC).", "r²SCAN+rVV10 relaxation, perturbation theory with a field and Allen–Feldman sums in our DFT code (100 atoms): 844 s on 16 vCPUs (AMD EPYC)."]}